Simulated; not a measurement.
{"material": "amorphous Ta₅₆Ti₄₄ oxide", "family": "amorphous high-κ oxides", "design": {"base": "Ta", "second": "Ti", "second_percent": 44, "third": null, "third_percent": 0, "fourth": null, "fourth_percent": 0, "nitrogen": 0}, "nominal_atomic_percent": {"O": 69.51, "Ta": 17.07, "Ti": 13.41}, "method": "One cell of this glass, which learned potentials quenched from the melt and DFT then relaxed. One cell's values scatter about the glass's. Springs kept the hot anions from pairing. So fast a quench leaves more disorder than a real glass has, and the composition may really crystallise or unmix. VASP then calculated the cells in r²SCAN+rVV10 at one k-point, without spin. A cell counts as relaxed if no force is over 0.15 eV/Å. A learned potential proposes how the ions follow a strain or a field, and directions in which it slides are pinned. That can leave one cell's modulus a fifth too high. The moduli are Voigt's averages, an upper bound. Neighbours are counted within 1.32 times the cation's usual distance to its three nearest anions, and their means are over the cations. The mean bond length averages each kind of bond's median. The formation energy is from the elements' crystals and molecules, whose runs had their own cutoff and k-meshes, with no correction. The electrons' responses are plain r²SCAN's. The spectrum is of independent electrons on a finer mesh, with the empty bands raised by HSE06's shift. Tauc's line is fitted where α is 30,000 to 200,000 per cm, and no gap is given where it ends well below the cells' lowest transitions. The index is at 633 nm, from ε∞ in a finite field, with that spectrum's dispersion.", "check_against_measurements": {"summary": "Against measurements on dense films and bulk glasses of oxides and oxynitrides, this method's mean error, and its root-mean-square error in a change, were: density 1% low and 5% (45 cases); Young's modulus 18% low and 21% (29 cases); index 1% high and 3% (34 cases); dielectric constant κ 3% low and 37% (76 cases); Tauc gap 13% low and 23% (31 cases, and 1 with no value). Over amorphous materials of all sorts, they were 1% high and 2% for 50 bond lengths, and 1% high and 13% for 53 coordination numbers. No formation energy or thermal conductivity was compared.", "properties": {"density": {"bar": "met", "least_change_taken_as_resolved": "12%"}, "Young's modulus": {"bar": "missed, with an error in a change of 21% (23% among films), against a bar of 11% and 64% for predicting no change", "least_change_taken_as_resolved": "26%"}, "refractive index": {"bar": "missed, with an error in a change of 4.1% among films, against a bar of 3.5% and 19% for predicting no change", "least_change_taken_as_resolved": "7%"}, "dielectric constant κ": {"bar": "missed, with an error in a change of 37% (45% among films), against a bar of 15% and 90% for predicting no change", "least_change_taken_as_resolved": "57%"}, "Tauc gap": {"bar": "missed, with an error in a change of 23%, against a bar of 9% and 39% for predicting no change", "least_change_taken_as_resolved": "26%"}, "mean bond length": {"bar": "missed, with an error in a change of 2.7% among films, against a bar of 2% and 22% for predicting no change", "least_change_taken_as_resolved": "4%"}, "mean coordination number": {"bar": "missed, with an error in a change of 13% (15% among films), against a bar of 10% and 69% for predicting no change", "least_change_taken_as_resolved": "17%"}}}, "atoms_in_the_cell": {"O": 68, "Ta": 16, "Ti": 14}, "density_g_per_cm3": 6.177, "youngs_modulus_gpa": 85.233, "mean_coordination": 5.667, "mean_bond_length_angstrom": 1.956, "formation_energy_ev_per_atom": -3.128, "static_dielectric_constant": 22.718, "refractive_index": 2.23, "tauc_gap_ev": 4.152, "bulk_modulus_gpa": 65.645, "shear_modulus_gpa": 33.201, "electronic_dielectric_constant": 4.729, "hse06_gap_between_levels_at_gamma_ev": 4.295, "failures": [], "structure_from_the_learned_potential": {"cubic_cell_side_angstrom": 10.819, "positions_angstrom": {"O": [[2.314, 7.464, 4.121], [5.376, 0.249, 5.43], [1.972, 8.697, 0.984], [0.726, 8.223, 9.621], [1.574, 6.53, 2.003], [3.544, 2.735, 9.628], [9.343, 8.275, 0.584], [8.278, 1.048, 10.143], [5.49, 0.441, 2.44], [4.19, 6.513, 2.143], [10.764, 10.466, 3.589], [2.048, 6.657, 7.461], [8.207, 5.852, 1.653], [0.442, 8.908, 6.513], [6.872, 6.528, 10.67], [8.355, 3.573, 3.96], [2.895, 1.709, 5.047], [2.455, 4.045, 6.449], [7.76, 9.804, 1.962], [3.264, 9.251, 9.463], [10.631, 10.394, 0.027], [6.527, 0.837, 7.747], [1.674, 1.644, 2.493], [10.341, 5.482, 3.398], [9.047, 9.976, 5.64], [4.118, 2.614, 1.412], [4.848, 5.236, 0.028], [6.796, 5.698, 8.065], [9.29, 8.227, 3.538], [0.901, 10.774, 8.322], [5.288, 2.806, 4.168], [6.528, 7.523, 2.598], [0.068, 1.182, 5.854], [5.138, 0.398, 9.964], [8.761, 1.386, 7.014], [10.356, 3.935, 6.351], [2.561, 0.387, 0.151], [0.714, 2.12, 10.449], [8.679, 7.256, 8.939], [2.082, 10.287, 4.756], [7.547, 5.945, 4.633], [1.981, 4.061, 0.462], [6.977, 9.595, 4.32], [3.544, 0.531, 7.612], [3.462, 8.876, 6.377], [1.113, 4.444, 8.802], [10.485, 5.791, 10.691], [6.935, 9.137, 6.908], [7.254, 9.479, 10.183], [9.292, 0.722, 1.923], [6.09, 4.563, 2.652], [8.144, 1.05, 4.434], [5.168, 4.887, 5.579], [2.563, 4.373, 3.889], [7.361, 3.523, 6.211], [9.854, 3.557, 1.126], [4.183, 9.083, 3.526], [5.583, 8.066, 8.926], [9.248, 3.335, 9.109], [6.322, 3.011, 8.884], [7.244, 2.478, 1.728], [4.759, 8.842, 1.055], [9.121, 9.901, 8.303], [4.632, 2.75, 6.927], [10.429, 2.397, 3.835], [0.807, 6.172, 5.454], [4.373, 5.081, 8.396], [2.597, 6.387, 10.174]], "Ta": [[5.983, 6.041, 1.544], [5.84, 4.236, 7.265], [8.775, 6.467, 3.333], [10.751, 3.761, 10.154], [9.014, 2.544, 2.376], [3.084, 7.969, 2.349], [8.806, 10.276, 0.33], [3.606, 10.715, 5.85], [2.345, 2.094, 0.84], [7.204, 10.788, 6.112], [8.934, 10.173, 3.636], [1.472, 9.962, 9.902], [5.9, 9.444, 2.773], [1.867, 7.84, 6.07], [9.404, 2.615, 5.525], [4.725, 1.653, 8.63]], "Ti": [[1.103, 0.946, 4.178], [1.155, 7.064, 0.109], [1.135, 4.996, 6.999], [3.584, 3.402, 5.11], [7.937, 1.995, 8.692], [8.844, 6.768, 10.694], [7.72, 8.731, 8.546], [1.358, 5.74, 3.674], [5.548, 2.256, 2.41], [5.608, 6.291, 9.256], [10.367, 10.462, 7.038], [3.235, 4.675, 10.041], [6.643, 4.306, 4.483], [4.894, 9.4, 10.115]]}}, "structure_relaxed_by_dft": {"cubic_cell_side_angstrom": 10.775, "positions_angstrom": {"O": [[2.231, 7.482, 4.06], [5.387, 0.272, 5.409], [1.931, 8.694, 0.973], [0.717, 8.184, 9.559], [1.599, 6.494, 1.961], [3.498, 2.721, 9.587], [9.273, 8.239, 0.572], [8.203, 1.073, 10.133], [5.472, 0.427, 2.432], [4.197, 6.493, 2.186], [10.771, 10.404, 3.572], [2.062, 6.638, 7.41], [8.158, 5.77, 1.58], [0.351, 8.785, 6.602], [6.801, 6.598, 10.618], [8.35, 3.578, 3.954], [2.911, 1.617, 4.976], [2.432, 3.986, 6.406], [7.708, 9.801, 1.946], [3.26, 9.195, 9.427], [10.58, 10.365, 0.004], [6.498, 0.83, 7.745], [1.684, 1.605, 2.503], [10.266, 5.514, 3.347], [9.039, 9.954, 5.62], [4.118, 2.617, 1.396], [4.825, 5.206, 0.008], [6.746, 5.678, 8.035], [9.256, 8.209, 3.495], [0.928, 10.752, 8.282], [5.28, 2.776, 4.146], [6.577, 7.478, 2.587], [0.072, 1.21, 5.869], [5.112, 0.414, 9.973], [8.714, 1.395, 6.995], [10.312, 3.966, 6.354], [2.577, 0.378, 0.163], [0.736, 2.1, 10.374], [8.638, 7.225, 8.866], [1.949, 10.156, 4.976], [7.498, 5.925, 4.612], [1.961, 4.059, 0.486], [6.975, 9.554, 4.31], [3.565, 0.461, 7.589], [3.527, 8.744, 6.343], [1.199, 4.438, 8.794], [10.442, 5.77, 10.616], [6.924, 9.096, 6.857], [7.185, 9.445, 10.133], [9.301, 0.696, 1.926], [6.079, 4.512, 2.625], [8.119, 1.069, 4.408], [5.116, 4.862, 5.53], [2.544, 4.337, 3.864], [7.323, 3.506, 6.192], [9.856, 3.522, 1.118], [4.136, 9.091, 3.537], [5.548, 8.061, 8.843], [9.208, 3.349, 9.057], [6.271, 3.011, 8.854], [7.245, 2.445, 1.711], [4.738, 8.774, 1.07], [9.078, 9.902, 8.325], [4.59, 2.723, 6.894], [10.423, 2.386, 3.841], [0.822, 6.157, 5.42], [4.322, 5.063, 8.34], [2.636, 6.406, 10.138]], "Ta": [[5.938, 5.994, 1.51], [5.782, 4.227, 7.219], [8.663, 6.474, 3.266], [10.718, 3.747, 10.106], [9.005, 2.522, 2.382], [3.064, 7.959, 2.322], [8.749, 10.243, 0.313], [3.619, 10.585, 5.836], [2.342, 2.085, 0.848], [7.194, 10.768, 6.078], [8.927, 10.137, 3.614], [1.47, 9.924, 9.876], [5.885, 9.384, 2.779], [1.831, 7.854, 6.015], [9.376, 2.63, 5.534], [4.702, 1.636, 8.604]], "Ti": [[1.097, 0.938, 4.214], [1.153, 7.03, 0.092], [1.163, 5.001, 6.975], [3.565, 3.349, 5.071], [7.888, 2.003, 8.666], [8.789, 6.735, 10.616], [7.678, 8.709, 8.493], [1.327, 5.716, 3.637], [5.543, 2.233, 2.39], [5.543, 6.294, 9.199], [10.339, 10.407, 7.038], [3.161, 4.653, 9.962], [6.621, 4.276, 4.454], [4.885, 9.37, 10.081]]}}, "run_times": ["melt and quench on the learned potential PET-MAD-S 1.6 (with VASP's single points, to correct its pressure), 6 runs (98 to 102 atoms): 7,390 to 12,454 s each on 4 vCPUs (AMD EPYC).", "r²SCAN+rVV10 relaxation in VASP, 6 runs (98 to 102 atoms): 874 to 1,801 s each on 16 vCPUs (AMD EPYC).", "r²SCAN response to a field in VASP, 4 runs (98 to 102 atoms): 1,545 to 3,071 s each on 16 vCPUs (AMD EPYC).", "r²SCAN+rVV10 force constants in VASP, 4 runs (98 to 102 atoms): 515 to 866 s each on 16 vCPUs (AMD EPYC).", "r²SCAN+rVV10 elastic constants in VASP, 6 runs (98 to 102 atoms): 950 to 1,437 s each on 16 vCPUs (AMD EPYC).", "HSE06 levels in VASP, 4 runs (98 to 102 atoms): 228 to 452 s each on 16 vCPUs (AMD EPYC, Intel Xeon).", "r²SCAN optical spectrum in VASP, 4 runs (98 to 102 atoms): 509 to 1,140 s each on 16 vCPUs (AMD EPYC, Intel Xeon).", "r²SCAN response to a field in VASP (again, by damped steps, as the Born charges had missed their sum rule) (98 atoms): 3,509 s on 16 vCPUs (AMD EPYC)."]}